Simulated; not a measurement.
{"formula": "VS4Br", "space_group": "C2/c", "property": "band gap", "method": {"name": "HSE06, without phonons or spin–orbit coupling", "program": "dft", "known_error": "In our tests on 44 magnetic insulators of 3d metals, HSE06 missed the measured gap, mostly an edge of absorption, by 0.7 eV on average, and was usually too wide."}, "notes": ["Whether the gap is direct is judged in the zone of the magnetic cell, which is twice as large as the crystal's primitive cell and folds its bands.", "HSE06 can hold up moments and open a false gap in a compound that is really a metal, as many with one d electron or a mixed valence are."], "caution": "Some of these results are doubtful; see the notes after them.", "values": {"band_gap_eV": 0.5, "gap_type": "direct", "least_direct_gap_eV": 0.5, "sizes_of_the_largest_moments_within_atomic_spheres_μB": {"V": 0.94, "Br": 0.17}}, "structure": {"cell": {"a": 9.241, "b": 10.276, "c": 5.982, "beta": 109.12}, "sites": [["V", "4e", 0, -0.0002, 0.25], ["S", "8f", 0.0432, 0.1757, 0.0225], ["S", "8f", 0.1772, 0.1078, 0.5902], ["Br", "4e", 0, 0.5121, 0.25]], "relaxed_in": "r²SCAN+rVV10", "starting_structure": "a calculated one from the Open Quantum Materials Database"}, "ground_state": {"method": "r²SCAN+rVV10", "program": "dft", "energy_above_hull_meV_per_atom": 90, "band_gap_eV": 0.0, "magnetic_order": "antiferromagnetic"}, "notes_on_the_results": {"notes": ["HSE06's state is the lower of two that were found with the d or f orbitals filled differently, by 2 meV per atom.", "The remaining notes are on the crystal's structure and ground state.", "DFT often gives a metal weak moments that the real one lacks, so this one's may not be real.", "In its magnetic order, a distortion strains the crystal by up to 0.4% and shifts atoms by up to 0.04 Å, which is averaged out in the structure that is given.", "The ground state's bands, in r²SCAN+rVV10, touch or overlap only slightly, and that functional can close a real gap."]}, "run_times": {"this_property": ["HSE06 single point with band energies, 3 runs (24 atoms, 30 k-points, spin-polarised): from 3.1 min (bands at 7 k-points) to 4.2 min (bands at 12 k-points) on 32 vCPUs (Intel Xeon), summing to 11 min.", "PBEsol+U single point, 4 runs (24 atoms, 6 k-points, spin-polarised): 12 to 19 s each on 4 vCPUs (Intel Xeon), summing to 63 s.", "PBEsol+U search for the lowest filling of the orbitals (24 atoms, 6 k-points, spin-polarised, light settings): 3.3 min on 4 vCPUs (Intel Xeon).", "Together these used 6.0 vCPU-hours."]}}